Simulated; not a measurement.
{"formula": "PbBAsO5", "space_group": "P3_1", "property": "spontaneous polarisation and its reversal", "method": {"name": "r²SCAN, by the Berry phase along a path from a relaxed non-polar structure, at 0 K", "program": "The DFT code, with our own scripts for that structure, the path, the branch and the barrier", "known_error": "In our tests on 22 ferroelectric phases, the polarisation at 0 K was typically 28% from the one measured at finite temperature and usually too high, by half or more in all five with barriers under 5 meV per atom. At worst it was 6.6 times the measured one in SrBi₂Ta₂O₉ and 3.5 times in Sn₂P₂S₆, or 1.9 and 2.3 times other published values, which we took up only after seeing those misses. No measurement tests the barrier or the field."}, "notes": ["The polarisation is the change from the reference, a non-polar structure halfway to the reversed crystal, on the one branch that the Berry phase follows over 6 points of a path from there to the crystal, which are interpolated and not relaxed. It is the charge that this route carries, and one that moves other atoms, or turns whole molecules, can give another size or the opposite sign.", "The reference was relaxed with its symmetry held, and is given with its own axes, origin and order of sites.", "The reference is the top of the path. Another route could be easier.", "The ideal field comes from the path's steepest slope of the energy against the polarisation, with the whole crystal turning over at once. Real crystals switch at far lower fields, by moving the walls between domains, if they don't break down first.", "References were sought only in the crystal's primitive cell. An antipolar order that needs a larger cell wasn't tried, and could lie far lower, even below the crystal.", "Where a cation has a lone pair, as Pb, Bi and Sn can, r²SCAN can greatly overstate the polar distortion, as it did in PbTiO₃ and Sn₂P₂S₆.", "The values leave out spin–orbit coupling.", "The remaining notes are on the crystal's structure and ground state.", "The gap in r²SCAN is typically 20 to 30% too narrow, by our tests.", "With spin–orbit coupling a gap in r²SCAN is usually too narrow, so it needn't be nearer the real one than the gap without."], "caution": "Some of these results are doubtful; see the notes after them.", "values": {"spontaneous_polarisation_μC_per_cm2": 4.0, "switching_barrier_upper_bound_meV_per_atom": 3.3, "polar_well_depth_upper_bound_meV_per_atom": 3.3, "ideal_switching_field_upper_bound_MV_per_cm": 17.9, "its_components_along_the_axes_μC_per_cm2": {"c": -4.0}, "quanta_between_branches_μC_per_cm2": {"c": 36.1}, "shifts_along_the_polarisation_Å": {"Pb": 0.06, "B": -0.09, "As": 0.06, "O1": -0.27, "O2": 0.16, "O3": 0.06, "O4": 0.07, "O5": -0.01}, "reference_band_gap_eV": 4.25, "reference_energy_above_the_crystal_meV_per_atom": 3.3, "reference_structure": {"space_group": "P3_121", "cell": {"a": 7.112, "c": 7}, "sites": [["Pb", "3a", 0.3892, 0, "1/3"], ["B", "3a", 0.8998, 0, "1/3"], ["As", "3b", 0.4073, 0, "5/6"], ["O", "3b", 0.969, 0, "5/6"], ["O", "6c", 0.1451, 0.5967, 0.3269], ["O", "6c", 0.1507, 0.3333, 0.0244]]}}, "structure": {"cell": {"a": 7.157, "c": 6.932}, "sites": [["Pb", "3a", 0.0029, 0.3994, 0], ["B", "3a", 0.1064, 0.0932, 0.3545], ["As", "3a", 0.0042, 0.4066, 0.4994], ["O", "3a", 0.0533, 0.0079, 0.548], ["O", "3a", 0.1321, 0.3174, 0.3435], ["O", "3a", 0.1634, 0.5879, 0.6609], ["O", "3a", 0.337, 0.1538, 0.3082], ["O", "3a", 0.5326, 0.3954, 0.6831]], "relaxed_in": "r²SCAN", "starting_structure": "a calculated one from the Materials Project"}, "ground_state": {"method": "r²SCAN", "program": "dft", "energy_above_hull_meV_per_atom": 3, "magnetic_order": "none"}, "notes_on_the_results": {"notes": ["The shifts of the crystal's sites run from the reference to the crystal, and are measured from the mean of the O atoms. The largest shift in any direction is 0.44 Å, of O.", "The path has a gap at every point that was calculated.", "The search went on to far references, which take a large shear, or a shift of over 1.2 Å for some atom or 0.56 Å as a root mean square, but any that DFT was given couldn't be relaxed, or changed too far as it relaxed."]}, "run_times": {"this_property": ["r²SCAN relaxation, 6 runs (24 atoms): from 9 s (48 k-points, 8 steps) to 51 s (36 k-points, 29 steps) on 16 vCPUs (AMD EPYC), summing to 2.2 min.", "r²SCAN single point (24 atoms, 144 k-points): 19 s on 4 vCPUs (AMD EPYC).", "r²SCAN single point (24 atoms, 144 k-points): 19 s on 16 vCPUs (AMD EPYC).", "r²SCAN single point with band energies, 2 runs (24 atoms, 48 k-points): 12 s (bands at 40 k-points) and 14 s (bands at 39 k-points) on 16 vCPUs (AMD EPYC).", "r²SCAN single point with band energies (24 atoms, 48 k-points, bands at 11 k-points): 20 s on 4 vCPUs (AMD EPYC).", "r²SCAN single point with Berry-phase polarisation, 6 runs (24 atoms, 4×4×4 k-mesh): 19 to 20 s each on 4 vCPUs (AMD EPYC), summing to 1.9 min.", "The learned potential PET-OMat, screening of polarisation-switching paths (24 atoms, 2 paths): 45 s on 4 vCPUs (AMD EPYC).", "Together these used 61 vCPU-minutes."]}}